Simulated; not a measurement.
{"formula": "Pd2MnAl", "space_group": "Fm-3m", "property": "magnetic moments under pressure", "method": {"name": "r²SCAN, from cells of slightly less and more volume with the shape and atoms relaxed, at 0 K", "program": "dft", "known_error": "In our tests of r²SCAN on three strongly magnetic metals, the net moment's fall with pressure was within 12% of the measured one in two of them, but three times too small in YFe₂, and in 29 crystals whose d ln m/d ln V was 1 or more, another meta-GGA found no magnetic order in half, and typically differed by a factor of two in the rest."}, "notes": ["The remaining notes are on the crystal's structure and ground state.", "r²SCAN can give a metal moments that are too large, or that the real one lacks, and can choose the wrong order."], "caution": "The crystal's structure or ground state is in some doubt; see the notes after the results.", "structure": {"cell": {"a": 6.151}, "sites": [["Pd", "8c", 0.25, 0.25, 0.25], ["Mn", "4a", 0, 0, 0], ["Al", "4b", 0.5, 0.5, 0.5]], "relaxed_in": "r²SCAN", "starting_structure": "a guess, made by putting other elements into a known structure and scaling its cell"}, "values": {"log_moment_slope_with_log_volume": 0.28, "hydrostatic_bulk_modulus_GPa": 154}, "ground_state": {"method": "r²SCAN", "program": "dft", "energy_above_hull_meV_per_atom": 17, "magnetic_order": "ferromagnetic", "kind_of_order_is_decided_in_this_method": false}, "notes_on_the_results": {"notes": ["With 2% less and more volume (steps of 0.02 in ln V), and the shape and atoms relaxed, in the same magnetic order, the pressure changes by +3.23 and −2.93 GPa, which is a bulk modulus of 154 GPa.", "The integral of the spin density's size, which is 1.18 μB per atom, changes by −0.58% when squeezed and by +0.55% when stretched, so d ln m/d ln V is 0.28. The net moment changes by −0.025 and +0.024 μB per formula unit.", "The remaining notes are on the crystal's structure and ground state.", "The crystal's relaxation began in space group I4/mmm with 4 atoms in the primitive cell, and ended within 0.03 Å of the higher symmetry of space group Fm-3m.", "The magnetic order is undecided, since the lowest states are too close to rank with confidence."]}, "run_times": {"this_property": ["r²SCAN relaxation in a fixed cell, 5 runs (4 atoms, 15×15×15 k-mesh, spin-polarised, 1 step): 10 to 26 s each on 16 vCPUs, summing to 81 s."]}}